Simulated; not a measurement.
{"formula": "RbTlSnSe3", "space_group": "C2/m", "property": "electric field gradients and quadrupole couplings", "method": {"name": "r²SCAN+rVV10", "program": "dft", "known_error": "In our tests on 74 crystals, 83 quadrupole couplings of various elements lay typically 10% from the measured ones, and within 25% four times in five, though small ones can be far off."}, "notes": ["The gradients are for atoms at rest. Vzz is the tensor's principal value of largest size. A coupling is the size of eQVzz/h, for the isotope's tabulated quadrupole moment Q (Stone, IAEA, INDC(NDS)-0833, 2021). A site's number counts its element's sites in the structure's order.", "Spin–orbit coupling is left out, which can move the gradients at and beside Tl and Sn. In our tests it moved some heavy elements' by next to nothing, and Bi's in Bi₂Se₃ by over half.", "We haven't compared a gradient at Tl with measurement, so the known error doesn't cover it.", "The remaining notes are on the crystal's structure and ground state.", "The gap in r²SCAN+rVV10 is typically 20 to 30% too narrow, by our tests."], "structure": {"cell": {"a": 13.692, "b": 7.121, "c": 9.828, "beta": 121.95}, "sites": [["Rb", "4i", 0.0955, 0, 0.3789], ["Tl", "4i", 0.3189, 0, 0.1818], ["Sn", "4i", 0.376, 0, 0.812], ["Se", "4g", 0, 0.2294, 0], ["Se", "4i", 0.1868, 0, 0.7876], ["Se", "4i", 0.3956, 0, 0.575]], "relaxed_in": "r²SCAN+rVV10", "starting_structure": "a calculated one, made by putting other elements into a structure from the Materials Project or the Crystallography Open Database and relaxing it with the learned potential PET-OMat"}, "values": {"sites": {"Rb": {"Vzz_1e21_V_per_m2": 2.66, "asymmetry": 0.08, "Vzz_axis": "at 62° to its shortest bond (to Se)", "isotope": "87Rb", "quadrupole_coupling_size_MHz": 8.57, "highest_NQR_line_MHz": 4.29}, "Tl": {"Vzz_1e21_V_per_m2": -10.3, "asymmetry": 0.71}, "Sn": {"Vzz_1e21_V_per_m2": -11.3, "asymmetry": 0.74}, "Se1": {"Vzz_1e21_V_per_m2": -30.6, "asymmetry": 0.3}, "Se2": {"Vzz_1e21_V_per_m2": 32.6, "asymmetry": 0.13}, "Se3": {"Vzz_1e21_V_per_m2": 37.1, "asymmetry": 0.16}}}, "ground_state": {"method": "r²SCAN+rVV10", "program": "dft", "energy_above_hull_meV_per_atom": 46, "magnetic_order": "none"}, "run_times": {"this_property": ["r²SCAN+rVV10 single point with electric field gradients (12 atoms, 108 k-points): 25 s on 16 vCPUs (Intel Xeon)."]}}